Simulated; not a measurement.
{"material": "amorphous SiO₂/largely crystalline HfO₂ with an oxide layer of 75% Ba and 25% Sr", "family": "dipole layers between amorphous silica and largely crystalline hafnia", "design": {"dopant": "Sr", "codopant": "Ba", "share": 75}, "added_cations_1e14_per_cm2": {"Ba": 5.44, "Sr": 1.81}, "method": "Learned potentials made this structure. NEP89 quenched the two films, and PET-MAD relaxed them, and then, with every mass set to 25 u, melted the middle of the stack at 5000 K, held it at 3200 K for 4.5 ps, cooled it to 1400 K in 9 ps and then to 100 K, and relaxed it. r²SCAN at 500 eV (PAW, Γ point, dipole correction) then relaxed it for up to 12 steps, towards 0.12 eV/Å. Atoms tagged 0 stayed where the potentials put them, and those tagged 2 moved as one body. The undoped stacks' and crystalline oxides' values were calculated beforehand in the DFT code, with the same PAW files. A threshold shift is the vacuum step of a blank, which is the same stack with a layer of HfO₂, less this stack's.", "check_against_measurements": "This method missed its check: for six elements, differences between mean shifts were 0.32 V off, where 0.25 was allowed and predicting no change gives 0.44. That supports a large change's direction, and not its size. The other quantities are unchecked. No measured shift was compared for Ba. Measured with Sr alone, in other stacks: the most negative of five caps of unknown dose (Kirsch et al., Applied Physics Letters, 2008), whose shifts were 0.25 to 0.6 V in size (Sivasubramani et al., VLSI Symposium 2007).", "limits": "There is no silicon channel, gate metal or fixed charge, and the layer was put at the interface by hand. The potentials have no explicit long-range electrostatics. PET-MAD's energies favour large dipoles more than r²SCAN's do, so it probably exaggerates differences between layers. The slab's free faces can set its gap. The melt's height is fixed by an assumed volume for each oxide, which the added thickness mostly repeats.", "note": "This is one small glass. Its step scatters from glass to glass by 0.6 to 1.2 V, depending on the layer, so only the mean of many is a prediction. A state's shares are as the DFT code divides it among the atoms, and another division would give other shares.", "zero_of_the_shifts": "The blank only adds HfO₂ to HfO₂, which should shift nothing, yet its vacuum step lies 0.26 ± 0.05 V from that of the stack with no layer, for an unknown cause. So the zero of these shifts is unsure by about that much, and those from the blank were mostly more negative than the measured ones.", "threshold_shift_of_all_cells_V": {"mean": -1.369, "standard_error": 0.078, "cells": 128, "mean_from_the_stack_with_no_layer": -1.104}, "r2SCAN": {"vacuum_step_hafnia_less_silica_eV": -1.266, "slab_gap_eV": 4.247, "highest_filled_state_shares": {"Si": 0.02, "O": 0.93, "Hf": 0.02, "Sr": 0.0, "Ba": 0.03}, "lowest_empty_state_shares": {"Si": 0.0, "O": 0.42, "Hf": 0.58, "Sr": 0.0, "Ba": 0.0}, "threshold_shift_V": -0.207, "largest_force_left_eV_per_angstrom": 0.115, "dopants": {"Ba": {"effective_coordination_number": 5.57, "oxygen_bond_angstrom": 2.721, "share_of_its_oxygens_on_Si": 0.57, "share_of_its_oxygens_on_Hf": 0.48}, "Sr": {"effective_coordination_number": 5.38, "oxygen_bond_angstrom": 2.568, "share_of_its_oxygens_on_Si": 0.18, "share_of_its_oxygens_on_Hf": 0.82}}, "Si_O_Si_bridges": 43, "oxygens_on_one_Si": 10, "O_O_bonds": 0}, "structure_from_the_learned_potentials": {"cell_angstrom": [10.5, 10.5, 30.0], "elements": "Si Si O O O O O Si O O Si O O O Si O O O Si O O Si Si O O O O Si O O O O Si O Si O Si O Si O O O O O Si O Si Si Si O O Si Si O O O O O O Si O O O O O Si O Si Si O Si O O O O Hf O Hf Hf Hf O O O O O O Hf Hf Hf O O O Hf Hf Hf O O O O O Hf O O O O Hf Hf O O Hf O Hf O O O Hf Hf O O O Hf Hf O O Hf O Hf Hf O Hf O Hf O O O O O O O O O O O O O O Sr Ba Ba O O O Ba O O Ba Ba Ba Sr O", "tags": "0001110101000000110010010001101100011110110111111000000001011011000101102221221221121121121221121121222211112222121212121211112221221111111122221111111111111111", "positions_angstrom": [[7.484, 8.54, 6.44], [7.099, 0.85, 6.428], [1.597, 6.34, 6.097], [5.806, 0.89, 12.249], [5.772, 4.078, 12.358], [8.511, 8.038, 11.236], [4.735, 9.194, 9.106], [1.357, 8.135, 11.338], [6.748, 2.186, 5.562], [8.406, 0.138, 11.694], [2.865, 2.581, 6.565], [6.34, 3.605, 7.672], [8.898, 7.745, 6.486], [1.711, 3.65, 6.128], [1.023, 4.974, 6.739], [5.766, 0.5, 7.328], [3.57, 5.388, 12.828], [8.208, 4.392, 12.412], [5.43, 6.338, 6.203], [4.28, 2.982, 5.925], [7.378, 2.47, 10.888], [6.027, 9.98, 8.578], [9.657, 0.68, 8.258], [10.086, 2.603, 11.775], [5.428, 6.012, 7.818], [2.886, 7.628, 8.054], [1.308, 4.886, 8.341], [4.14, 4.128, 12.077], [1.047, 6.659, 10.677], [9.919, 5.189, 6.547], [6.641, 0.242, 9.827], [10.49, 4.797, 13.388], [6.574, 5.019, 8.455], [10.076, 2.051, 9.053], [5.82, 3.424, 6.132], [1.66, 2.768, 10.37], [7.06, 0.914, 11.204], [3.729, 2.645, 12.708], [3.59, 2.393, 15.963], [6.456, 7.503, 5.774], [3.869, 1.36, 10.462], [10.107, 4.561, 10.085], [7.07, 8.876, 7.988], [1.513, 7.962, 12.91], [7.032, 3.967, 11.356], [6.694, 4.858, 10.059], [9.558, 3.563, 13.025], [4.168, 1.168, 12.087], [9.152, 9.409, 10.805], [3.097, 2.569, 8.164], [2.08, 8.963, 5.968], [1.762, 10.338, 6.799], [2.645, 7.499, 6.45], [8.332, 1.097, 7.448], [2.472, 10.2, 8.242], [7.482, 9.965, 5.628], [10.321, 6.966, 8.498], [2.647, 8.671, 10.49], [4.007, 6.961, 5.76], [0.485, 5.798, 9.444], [3.345, 0.025, 12.801], [2.395, 1.121, 6.044], [9.301, 9.989, 9.283], [3.914, 3.967, 10.439], [0.201, 0.15, 7.128], [9.241, 6.435, 7.377], [7.943, 5.784, 8.068], [0.076, 2.999, 10.265], [3.154, 8.936, 8.976], [0.252, 9.369, 11.236], [3.155, 2.666, 9.777], [5.884, 4.93, 5.476], [5.574, 4.175, 22.508], [5.576, 7.675, 22.501], [8.102, 0.682, 22.702], [6.162, 7.461, 20.213], [8.099, 7.68, 22.699], [4.318, 0.675, 24.085], [2.807, 1.92, 19.372], [9.567, 4.178, 24.097], [2.848, 7.672, 22.692], [4.626, 8.174, 19.084], [4.282, 3.861, 15.895], [0.327, 0.688, 22.504], [1.733, 2.754, 20.892], [2.842, 9.58, 17.426], [4.319, 4.173, 24.091], [5.762, 0.811, 20.277], [0.121, 7.767, 20.391], [5.608, 2.427, 24.465], [9.768, 7.489, 16.887], [0.323, 4.175, 22.514], [9.568, 7.678, 24.086], [8.792, 5.793, 17.576], [7.944, 4.086, 20.301], [3.168, 2.421, 24.52], [9.488, 9.317, 20.057], [10.418, 4.476, 17.812], [0.359, 9.43, 24.448], [2.301, 7.392, 15.674], [1.736, 9.426, 22.981], [0.325, 7.674, 22.503], [2.852, 0.678, 22.695], [3.169, 9.423, 24.506], [9.678, 3.022, 20.226], [9.941, 0.86, 20.048], [3.679, 4.492, 20.641], [7.765, 5.508, 15.935], [8.418, 5.933, 24.519], [9.571, 0.679, 24.089], [5.578, 0.685, 22.506], [1.732, 2.425, 22.994], [0.303, 10.047, 15.825], [5.607, 9.426, 24.453], [3.808, 0.218, 19.944], [6.984, 5.928, 22.99], [4.693, 10.341, 16.941], [8.099, 4.178, 22.711], [2.586, 4.035, 18.958], [3.169, 5.928, 24.517], [2.899, 9.002, 19.354], [6.986, 9.43, 22.989], [7.066, 2.332, 20.835], [9.743, 5.923, 19.941], [1.071, 8.461, 16.704], [4.502, 2.647, 20.299], [4.316, 7.673, 24.08], [1.731, 5.922, 22.993], [8.42, 9.429, 24.517], [0.645, 4.392, 19.761], [0.358, 5.93, 24.465], [6.984, 2.429, 22.996], [1.872, 5.757, 20.854], [8.97, 0.989, 18.431], [6.608, 9.471, 20.775], [1.301, 7.843, 18.726], [4.847, 5.821, 19.942], [7.205, 5.869, 20.971], [7.296, 7.208, 18.572], [7.535, 4.389, 18.474], [8.42, 2.428, 24.524], [5.607, 5.927, 24.457], [0.36, 2.425, 24.468], [2.848, 4.174, 22.708], [5.513, 8.834, 16.084], [1.092, 0.881, 18.998], [0.079, 1.877, 16.771], [1.988, 4.992, 14.834], [0.893, 0.566, 13.457], [3.448, 1.792, 17.492], [9.235, 2.575, 14.255], [4.7, 1.247, 15.462], [9.148, 6.944, 13.419], [2.101, 2.345, 15.33], [1.633, 9.146, 20.915], [5.156, 6.253, 17.176], [6.737, 3.288, 15.01], [3.895, 8.157, 13.693], [8.078, 9.367, 17.752], [6.038, 0.404, 18.31]]}, "structure_after_r2SCAN": {"cell_angstrom": [10.5, 10.5, 30.0], "elements": "Si Si O O O O O Si O O Si O O O Si O O O Si O O Si Si O O O O Si O O O O Si O Si O Si O Si O O O O O Si O Si Si Si O O Si Si O O O O O O Si O O O O O Si O Si Si O Si O O O O Hf O Hf Hf Hf O O O O O O Hf Hf Hf O O O Hf Hf Hf O O O O O Hf O O O O Hf Hf O O Hf O Hf O O O Hf Hf O O O Hf Hf O O Hf O Hf Hf O Hf O Hf O O O O O O O O O O O O O O Sr Ba Ba O O O Ba O O Ba Ba Ba Sr O", "tags": "0001110101000000110010010001101100011110110111111000000001011011000101102221221221121121121221121121222211112222121212121211112221221111111122221111111111111111", "positions_angstrom": [[7.484, 8.54, 6.44], [7.099, 0.85, 6.428], [1.597, 6.34, 6.097], [5.848, 0.874, 12.192], [5.794, 4.138, 12.326], [8.286, 8.062, 11.101], [4.735, 9.194, 9.106], [1.343, 8.077, 11.348], [6.748, 2.186, 5.562], [8.446, 0.157, 11.654], [2.865, 2.581, 6.565], [6.34, 3.605, 7.672], [8.898, 7.745, 6.486], [1.711, 3.65, 6.128], [1.023, 4.974, 6.739], [5.766, 0.5, 7.328], [3.559, 5.463, 12.622], [8.254, 4.415, 12.344], [5.43, 6.338, 6.203], [4.28, 2.982, 5.925], [7.39, 2.49, 10.849], [6.027, 9.98, 8.578], [9.657, 0.68, 8.258], [10.086, 2.606, 11.728], [5.428, 6.012, 7.818], [2.886, 7.628, 8.054], [1.308, 4.886, 8.341], [4.186, 4.169, 11.989], [1.046, 6.611, 10.688], [9.919, 5.189, 6.547], [6.685, 0.238, 9.798], [10.565, 4.821, 13.258], [6.574, 5.019, 8.455], [10.076, 2.051, 9.053], [5.82, 3.424, 6.132], [1.684, 2.764, 10.367], [7.1, 0.935, 11.169], [3.765, 2.68, 12.584], [3.819, 2.55, 15.384], [6.456, 7.503, 5.774], [3.928, 1.367, 10.394], [10.093, 4.553, 10.048], [7.07, 8.876, 7.988], [1.607, 7.965, 12.908], [7.049, 3.983, 11.345], [6.704, 4.873, 10.047], [9.592, 3.613, 12.954], [4.236, 1.2, 12.024], [9.072, 9.373, 10.759], [3.097, 2.569, 8.164], [2.08, 8.963, 5.968], [1.762, 10.338, 6.799], [2.645, 7.499, 6.45], [8.332, 1.097, 7.448], [2.472, 10.2, 8.242], [7.482, 9.965, 5.628], [10.321, 6.966, 8.498], [2.612, 8.659, 10.479], [4.007, 6.961, 5.76], [0.476, 5.788, 9.435], [3.387, 0.033, 12.671], [2.395, 1.121, 6.044], [9.341, 9.975, 9.266], [3.964, 3.99, 10.348], [0.201, 0.15, 7.128], [9.241, 6.435, 7.377], [7.943, 5.784, 8.068], [0.1, 3.008, 10.236], [3.154, 8.936, 8.976], [0.144, 9.196, 11.264], [3.188, 2.679, 9.762], [5.884, 4.93, 5.476], [5.842, 4.367, 21.801], [5.844, 7.868, 21.794], [8.37, 0.874, 21.995], [6.464, 7.653, 19.49], [8.367, 7.872, 21.992], [4.586, 0.867, 23.378], [3.076, 2.06, 18.736], [9.835, 4.37, 23.39], [3.116, 7.864, 21.985], [4.933, 8.382, 18.363], [4.484, 4.024, 15.376], [0.595, 0.88, 21.796], [2.029, 2.975, 20.22], [3.093, 9.804, 16.767], [4.587, 4.365, 23.383], [6.043, 0.991, 19.569], [0.399, 7.936, 19.709], [5.876, 2.619, 23.758], [10.24, 7.378, 16.008], [0.591, 4.368, 21.807], [9.836, 7.87, 23.379], [9.076, 5.989, 16.982], [8.233, 4.246, 19.637], [3.436, 2.613, 23.812], [9.761, 9.467, 19.392], [10.695, 4.599, 17.172], [0.627, 9.622, 23.741], [2.947, 7.494, 15.31], [2.004, 9.618, 22.274], [0.594, 7.866, 21.796], [3.12, 0.87, 21.987], [3.437, 9.615, 23.799], [9.962, 3.189, 19.596], [10.179, 1.017, 19.454], [3.963, 4.673, 19.93], [7.963, 5.754, 15.397], [8.686, 6.125, 23.811], [9.839, 0.871, 23.381], [5.846, 0.878, 21.799], [2.0, 2.618, 22.286], [0.404, 10.122, 15.418], [5.875, 9.618, 23.745], [4.102, 0.361, 19.278], [7.252, 6.12, 22.283], [4.973, 10.496, 16.272], [8.367, 4.371, 22.004], [2.851, 4.197, 18.276], [3.437, 6.12, 23.809], [3.181, 9.17, 18.652], [7.254, 9.622, 22.282], [7.343, 2.512, 20.142], [10.003, 6.101, 19.216], [1.438, 8.537, 16.014], [4.783, 2.824, 19.62], [4.584, 7.865, 23.373], [1.999, 6.115, 22.286], [8.688, 9.621, 23.81], [0.929, 4.555, 19.105], [0.626, 6.122, 23.757], [7.252, 2.621, 22.288], [2.133, 5.965, 20.152], [9.155, 1.179, 17.87], [6.886, 9.656, 20.077], [1.534, 8.044, 18.013], [5.119, 6.014, 19.219], [7.465, 6.043, 20.255], [7.684, 7.42, 17.894], [7.847, 4.439, 17.776], [8.688, 2.62, 23.817], [5.875, 6.119, 23.75], [0.628, 2.617, 23.76], [3.116, 4.366, 22.001], [5.891, 9.037, 15.438], [1.325, 1.067, 18.411], [0.275, 2.055, 16.245], [2.025, 5.154, 14.724], [0.969, 0.654, 13.101], [3.81, 1.941, 16.921], [9.309, 2.635, 14.203], [4.939, 1.425, 14.854], [9.148, 6.938, 13.293], [2.285, 2.456, 14.896], [1.914, 9.309, 20.211], [5.316, 6.516, 16.421], [7.048, 3.263, 15.421], [4.213, 8.122, 13.062], [8.417, 9.6, 16.972], [6.349, 0.628, 17.595]]}, "run_times": ["melt and quench of 2 cells with the learned potential PET-MAD, 64 runs (160 atoms): 3,698 to 8,943 s each on 4 vCPUs (AMD EPYC, Intel Xeon).", "r²SCAN relaxation, 128 runs (160 atoms): 133 to 767 s each on 16 vCPUs (AMD EPYC, Intel Xeon).", "HSE06 single point, 4 runs (160 atoms): 456 to 1,087 s each on 16 vCPUs (AMD EPYC, Intel Xeon)."]}